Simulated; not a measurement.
{"material": "amorphous LaAlO₃", "defect": "Ti in place of Al", "method": "These results are calculated by density functional theory, in the hybrid HSE06 unless a key names another functional. The film is modelled by 6 periodic cells, with no surface, which were chosen from 8 for a low energy and a wide gap. First the learned potential PET-MAD-S 1.6 quenched them from the melt at about 60 K/ps, with springs to keep hot anions from pairing. r²SCAN then aged each by keeping whichever of over 100 local disturbances lowered it, and r²SCAN+rVV10 relaxed it to zero stress. Plain r²SCAN then relaxed its atoms once more. Each site is a random Al atom of a cell. The film only relaxes about the defect, and isn't melted or annealed with it, so an impurity that was there during growth may be bonded otherwise. Our plane-wave PAW DFT code relaxed each charge at fixed volume and spin, first in r²SCAN (500 eV) from distorted starts and from the neighbouring charges' structures, and then in HSE06 (450 eV) from the best of those, at the k-point (¼, ¼, ¼), with Γ too for the band edges. Spin–orbit coupling and zero-point motion are left out. Charged cells have Kumagai and Oba's correction, and vertical levels that of Gake et al., both in our own code, with the film's dielectric constants from perturbation theory in r²SCAN, at Γ in one to three of its cells.", "known_error": "In our tests, mostly on vacancies, H and main-group guests in oxides and nitrides, a site's thermodynamic level in HSE06 moved by 0.05 eV in VASP at the same structures (root mean square), by 0.2 in a cell four times as large, and by 0.2 with 60% more starts, which moved a mean of six sites by 0.1. Most hardly moved, and a few by 1 eV or more. Those starts moved HSE06's vertical levels by 0.4 eV, and formation energies in both HSE06 and r²SCAN by 0.2, apart from two sites in Si₃N₄. Where we compared them, HSE06's gaps of such cells lay from about 1.5 eV under measured ones (SiO₂ and AlN) to about 1 over (Nb₂O₅), so whether a level near an edge is in a real film's gap isn't settled.", "check_against_measurements": "In HSE06, eleven vertical levels in amorphous oxides were 0.9 eV from measured absorption, photoemission and detrapping energies (root mean square), which misses our bar of 0.6, though an absorption also has the attraction that these leave out. The error in a change was 1.2 eV, against 2.1 for predicting none. HSE06's thermodynamic levels in two silicate glasses failed against redox potentials in melts: under 80% of pairs were in order, and changes were worse than predicting none. A melt compensates each charge and these cells don't, and the errors follow the defect's charge, by about 1 eV for each unit.", "definitions": "A level is the Fermi level at which two relaxed charges are equal in energy, whatever barrier lies between them. A vertical level keeps the atoms of its first charge, and has no attraction between electron and hole. Each method's edges are its own highest filled and lowest empty levels of the same cell with nothing added. They can be tail states, and they and the film's own traps can lie on the miscoordinated atoms that a fast quench leaves. U is the level at which a charge gains an electron less that at which it loses one. It is given only at sites where every carrier is on or beside the defect, and the spin on the Ti changes in both steps with no bond between anions made or broken, so its mean needn't be the difference of the mean levels. A carrier counts as spread if under about half of it lies in a sphere of 15 atoms' volume. So small a cell can't hold a shallow, hydrogen-like state. A state with no unpaired electron is spin-restricted. Each method has its own state of each charge, which is the lowest that it found, except that one with a spread carrier has to be 0.7 eV lower to count, and one with a carrier trapped elsewhere 0.5 eV. Charges that weren't tried can be lower, as the film itself can trap further carriers. A bond is any contact within 0.45 Å of the covalent radii's sum that no third atom bridges at over 80°. Formation energies have the Fermi level at the method's own valence edge, and exchange atoms with ω-Ti and fcc Al. They leave out what the glass itself gained, where undoing the defect shows a gain. If the Ti held all the change, its formal valence would be the charge plus 3. An atom's spin or share is that in its Voronoi cell.", "charges_tried": ["+1", "0", "−1"], "site": "2 of 6", "place_angstrom": [5.98, 10.92, 4.45], "bonds_of_the_Al_that_was_there_in_r2scan": "O at 1.75, O at 1.75, O at 1.76, O at 1.79 Å", "the_host_cells_atoms_by_number_of_bonds_in_r2scan": {"Al": {"4": 21}, "La": {"6": 4, "7": 9, "8": 5, "9": 3}, "O": {"3": 17, "4": 43, "5": 3}}, "structure_before_relaxing_made_from_the_r2scan_host": {"lattice_angstrom": [[11.411, -0.065, 0.473], [-0.072, 11.292, -0.058], [0.481, -0.054, 11.593]], "positions_angstrom": {"Al1": [11.92, 5.52, 1.99], "Al2": [7.65, 8.76, 8.84], "Al3": [3.62, 9.73, 10.02], "Al4": [2.26, 4.85, 5.57], "Al5": [9.8, 1.09, 1.59], "Al6": [4.79, 3.87, 7.69], "Al7": [2.15, 7.43, 3.64], "Al8": [1.24, 0.4, 2.74], "Al9": [10.94, 6.61, 10.83], "Al10": [7.54, 11.59, 9.66], "Al11": [1.24, 2.41, 1.08], "Al12": [5.51, 10.56, 7.52], "Al13": [8.91, 5.59, 6.35], "Al14": [5.72, 2.47, 2.83], "Al15": [5.04, 7.95, 3.65], "Al16": [11.21, 4.38, 7.81], "Al17": [11.03, 9.11, 3.89], "Al18": [9.51, 6.64, 3.52], "Al19": [9.07, 0.08, 4.43], "Al20": [2.03, 7.95, 8.75], "La21": [8.03, 2.12, 7.08], "La22": [11.22, 7.58, 7.05], "La23": [10.89, 3.4, 4.6], "La24": [10.33, 2.48, 10.2], "La25": [11.61, 0.79, 6.89], "La26": [2.59, 9.81, 5.88], "La27": [4.68, 11.22, 0.88], "La28": [6.4, 4.93, 4.74], "La29": [2.49, 4.85, 9.91], "La30": [4.94, 7.1, 7.62], "La31": [2.52, 1.21, 9.29], "La32": [8.25, 9.52, 1.08], "La33": [7.91, 5.55, 9.33], "La34": [8.18, 4.66, 1.39], "La35": [7.71, 8.44, 5.52], "La36": [4.89, 7.22, 0.02], "La37": [5.85, 3.12, 10.69], "La38": [0.9, 8.65, 0.45], "La39": [3.65, 1.87, 5.25], "La40": [10.57, 10.08, 9.61], "La41": [3.56, 4.71, 2.23], "O42": [9.11, 0.75, 8.87], "O43": [8.82, 0.12, 2.7], "O44": [9.65, 6.81, 5.29], "O45": [10.56, 2.89, 7.22], "O46": [4.68, 3.48, 3.88], "O47": [9.83, 9.89, 4.88], "O48": [9.22, 5.48, -0.69], "O49": [0.68, 5.33, 6.11], "O50": [7.92, 3.22, 9.22], "O51": [4.08, 0.08, 10.56], "O52": [10.43, 5.29, 2.9], "O53": [11.34, 1.49, 2.53], "O54": [7.36, 6.26, 6.75], "O55": [5.52, 7.23, 5.2], "O56": [8.68, 4.12, 5.49], "O57": [3.75, 9.01, 11.64], "O58": [9.81, 11.26, 0.18], "O59": [1.78, 3.25, 4.93], "O60": [10.53, 8.25, 11.41], "O61": [6.6, 7.56, 9.55], "O62": [9.93, 1.41, 5.13], "O63": [9.84, 5.5, 7.81], "O64": [6.07, 9.25, 0.84], "O65": [1.69, 0.32, 4.42], "O66": [11.75, 6.11, 0.35], "O67": [5.41, 0.83, 3.42], "O68": [0.8, 8.3, 4.4], "O69": [10.1, 8.11, 2.78], "O70": [1.58, 6.9, 2.04], "O71": [3.97, 3.02, 9.0], "O72": [4.21, 9.69, 8.34], "O73": [3.37, 7.13, 9.54], "O74": [4.88, 10.88, 5.86], "O75": [2.4, 1.2, 1.7], "O76": [0.5, 7.11, 8.93], "O77": [2.4, 7.83, 7.04], "O78": [4.92, 2.62, 1.3], "O79": [9.18, 8.35, 8.1], "O80": [8.06, 9.93, 10.06], "O81": [2.54, 0.83, 6.97], "O82": [7.84, 6.34, 3.25], "O83": [6.92, 0.94, 11.19], "O84": [3.41, 8.65, 3.8], "O85": [6.45, 0.52, 8.38], "O86": [5.79, 3.03, 6.52], "O87": [11.96, 4.01, 9.31], "O88": [1.6, 2.62, 10.98], "O89": [6.64, 9.19, 7.42], "O90": [9.86, 2.6, 12.53], "O91": [7.56, -0.02, 5.32], "O92": [5.54, 5.1, 8.67], "O93": [6.94, 5.09, 11.51], "O94": [2.67, 5.9, 4.26], "O95": [6.22, 9.33, 3.75], "O96": [4.9, 6.7, 2.41], "O97": [0.39, 9.89, 7.0], "O98": [1.85, 9.47, 9.71], "O99": [3.58, 5.05, -0.03], "O100": [11.72, 0.84, 9.28], "O101": [1.25, 4.02, 1.84], "O102": [11.96, 10.05, 2.72], "O103": [3.56, 4.73, 6.75], "O104": [7.18, 3.36, 3.02], "Ti105": [5.98, 10.92, 4.45]}}, "gap_in_hse06_ev": 5.29, "gap_in_r2scan_ev": 4.23, "levels": [{"charges": "+1/0", "above_valence_edge_in_hse06_ev": 3.59, "below_conduction_edge_in_hse06_ev": 1.71, "above_valence_edge_in_r2scan_ev": 3.02}, {"charges": "0/−1", "above_valence_edge_in_hse06_ev": 5.18, "below_conduction_edge_in_hse06_ev": 0.11, "above_valence_edge_in_r2scan_ev": 4.11}], "vertical_levels": [{"from_charge": "+1", "to_charge": "0", "above_valence_edge_in_hse06_ev": 5.13, "below_conduction_edge_in_hse06_ev": 0.17}, {"from_charge": "0", "to_charge": "+1", "above_valence_edge_in_hse06_ev": 2.03, "below_conduction_edge_in_hse06_ev": 3.26}, {"from_charge": "−1", "to_charge": "0", "above_valence_edge_in_hse06_ev": 3.63, "below_conduction_edge_in_hse06_ev": 1.66}], "u_by_charge_in_hse06_ev": {"0": 1.59}, "states_in_hse06": [{"charge": "+1", "unpaired_electrons": 0, "lowest_of_the_charges_tried_at_fermi_levels": "below 3.59 eV", "formation_energy_in_r2scan_ev": -1.56, "correction_included_in_hse06_ev": 0.21, "bonds_of_the_added_Ti": "O at 1.77, O at 1.79, O at 1.81, O at 1.83 Å", "unpaired_electrons_tried_in_either_method": [0], "starts": {"HSE06": 1, "r²SCAN": 8}, "largest_force_ev_per_angstrom": 0.037, "relaxed_positions_of_atoms_that_moved_over_0.15_angstrom": {"La35": [7.74, 8.29, 5.55]}}, {"charge": "0", "unpaired_electrons": 1, "carriers": "on or beside the defect", "lowest_of_the_charges_tried_at_fermi_levels": "above 3.59 eV and below 5.18 eV", "formation_energy_in_r2scan_ev": 1.45, "bonds_of_the_added_Ti": "O at 1.88, O at 1.90, O at 1.90, O at 1.97 Å", "atoms_with_most_spin": [{"atom": "Ti105", "spin": 0.88}], "unpaired_electrons_tried_in_either_method": [1], "starts": {"HSE06": 2, "r²SCAN": 10}, "largest_force_ev_per_angstrom": 0.017, "relaxed_positions_of_atoms_that_moved_over_0.15_angstrom": {"O67": [5.25, 0.87, 3.27], "O91": [7.62, -0.2, 5.43], "O95": [6.4, 9.14, 3.66]}}, {"charge": "−1", "unpaired_electrons": 0, "carriers": "on or beside the defect", "lowest_of_the_charges_tried_at_fermi_levels": "above 5.18 eV", "formation_energy_in_r2scan_ev": 5.56, "correction_included_in_hse06_ev": 0.02, "bonds_of_the_added_Ti": "O at 1.90, O at 1.91, O at 1.91, O at 2.00 Å", "other_minima": [{"uncorrected_energy_over_this_in_hse06_ev": -0.27, "unpaired_electrons": 2, "carriers": "some trapped elsewhere in the film"}], "unpaired_electrons_tried_in_either_method": [0, 2], "starts": {"HSE06": 3, "r²SCAN": 15}, "largest_force_ev_per_angstrom": 0.03, "relaxed_positions_of_atoms_that_moved_over_0.15_angstrom": {"Al7": [1.99, 7.37, 3.68], "Al14": [5.79, 2.42, 2.65], "Al15": [4.87, 7.84, 3.65], "Al17": [10.88, 9.16, 3.91], "La35": [7.55, 8.32, 5.31], "La39": [3.74, 1.83, 5.39], "O46": [4.72, 3.28, 3.82], "O47": [9.62, 9.89, 4.89], "O48": [9.14, 5.74, -0.63], "O55": [5.42, 7.11, 5.16], "O58": [9.73, 11.43, 0.12], "O60": [10.66, 8.4, 11.46], "O67": [6.13, 0.71, 2.69], "O72": [4.39, 9.52, 8.42], "O74": [4.9, 10.74, 5.95], "O79": [9.29, 8.21, 8.38], "O84": [3.27, 8.55, 3.83], "O89": [6.81, 9.17, 7.36], "O91": [7.48, 0.5, 5.29], "O95": [6.0, 9.22, 3.68], "O104": [7.12, 3.5, 2.89], "Ti105": [5.94, 11.04, 4.27]}}]}